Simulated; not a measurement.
{"material": "Fe(110) on TiO₂-ended BaTiO₃(001) (cubic perovskite structure)", "family": "metal films on oxides and halides", "design": {"metal": "Fe(110)", "substrate": "BaTiO3(001):TiO2"}, "interface": "Fe(110) on TiO₂-ended BaTiO₃(001) (cubic perovskite structure)", "metal_structure": "bcc", "model": "A clean film on a clean face, at 0 K. It is strained to a common cell with at least six of its atoms to a layer, and never to a smaller one or a multiple of that, even where the two lattices match, so it usually meets the face at many different sites. The work of adhesion is the work to part them, or twice the metal's surface energy if that is less. The contact angle follows from it by the Young–Dupré equation.", "method": "r²SCAN+rVV10 with PAW at 450 eV, in the DFT code. The learned potential PET-MAD searched for the face's reconstruction and the film's placing, and DFT relaxed the lowest that it found, with the ceramic's lower half held and the film's outer layers rigid. There is no dipole correction. Each material's crystal and surface energy, and an insulator's band edges, were calculated once beforehand, and aren't among this design's timed runs.", "check_against_measurements": {"summary": "The work of adhesion was compared with published wetting, mostly read at second hand (Harding 1970, Ogino 1973, Li 1992, Gladkikh 2015, and others). Nearly all is of liquid drops, whose works were divided by 0.78, the median ratio of the liquids' measured tensions to the calculated surface energies. On 46 pairs, changes were 0.73 J/m² off, against 0.84 for predicting none, but changes of substrate alone were no better than predicting none, and Fe, Co and Ni on silica came out about 1 J/m² too low. So the least change is supported only for a change of metal. A single contact angle, fitted to all pairs, does better, at 0.60. Pairs that reacted in the laboratory were left out, though some are allowed here, such as Ti on MgO. The angle was not scored, and the height and the barrier are unchecked. Three pairs that were found later, on Y₂O₃ and BaTiO₃, were missed by 0.4 to 0.6 J/m², and leave those figures nearly as they are. Only 16 of the listed crystals were compared, so the rest are unchecked, as are films of Sb, Bi and compounds.", "properties": {"work of adhesion": {"bar": "missed, with an error in a change of 0.73 J/m² where at most 0.45 was allowed, and 73% of signs right where 80% were needed", "least_change_taken_as_resolved": "0.8 J/m²"}}, "failed": {"a work of adhesion's change between two substrates": "an error in a change of 0.68 J/m², against a bar of 0.45 and 0.60 for predicting no change"}}, "warnings": ["A barrier below about 1 eV may be no barrier at all, since r²SCAN's Fermi level stops near its own conduction edge, which lies up to 0.8 eV below HSE06's.", "PET-MAD has no spin and distorts iron films, so this placing is little better than random. A defect left in the film can lower the work by about 0.25 J/m².", "The pair was screened for reactions by a potential with no spin, which can miss this metal's.", "There is no Hubbard U, and no spin unless the metal is a magnet, so electrons that pass to the oxide's cations are poorly described."], "work_of_adhesion_J_per_m2": 2.14, "work_to_part_J_per_m2": 2.14, "work_to_part_before_sides_relax_J_per_m2": 2.77, "work_to_part_by_PET_MAD_J_per_m2": 2.24, "given_back_as_sides_relax_J_per_m2": {"film": 0.17, "ceramic": 0.46}, "contact_angle_degrees": 104, "metal_surface_energy_J_per_m2": 2.84, "ceramic_surface_energy_mean_of_both_faces_J_per_m2": 1.28, "first_layer_above_highest_ceramic_atom_angstrom": 1.95, "first_layer_to_nearest_ceramic_atom": {"Fe–Ba": {"least_angstrom": 4.04, "mean_angstrom": 4.41, "film_atoms": 8, "film_atoms_near_the_least": 5, "near_means_within_angstrom": 0.35}, "Fe–O": {"least_angstrom": 2.01, "mean_angstrom": 2.28, "film_atoms": 8, "film_atoms_near_the_least": 6, "near_means_within_angstrom": 0.35}, "Fe–Ti": {"least_angstrom": 2.33, "mean_angstrom": 2.73, "film_atoms": 8, "film_atoms_near_the_least": 4, "near_means_within_angstrom": 0.35}}, "in_the_top_angstrom_of_a_cell_of_the_bare_face": "2 O and 1 Ti", "area_angstrom2": 47.6, "film_principal_strains": [0.0463, -0.0136], "angle_as_laid_between_film_shortest_in_plane_bond_and_face_shortest_repeat_degrees": 11.3, "k_mesh": [5, 3, 1], "electron_barrier_with_HSE06_edges_eV": 0.12, "ceramic_HSE06_gap_on_its_mesh_eV": 3.25, "barrier_range_over_the_middle_atoms_eV": 0.47, "barrier_definition": "The bulk's HSE06 conduction edge, lined up on the electrostatic potential at the slab's middle atoms, less the slab's r²SCAN+rVV10 Fermi level. The range is the span of those atoms' line-ups. That span is between single sites of a thin, relaxed slab, and isn't the mean's error. In 173 test designs the innermost atoms alone moved the mean by at most about 0.25 eV.", "bulk_HSE06_and_r2SCAN_edges_seconds_on_16_CPUs": 14, "structure_relaxed_by_PET_MAD": {"cell_angstrom": [[3.982, 3.982, 0.0], [-7.965, 3.982, 0.0], [0.0, 0.0, 28.557]], "elements": ["Ba", "Ba", "Ba", "O", "O", "O", "Ti", "Ti", "Ti", "O", "O", "O", "O", "O", "O", "Ba", "Ba", "Ba", "O", "O", "O", "Ti", "Ti", "Ti", "O", "O", "O", "O", "O", "O", "Ba", "Ba", "Ba", "O", "O", "O", "Ti", "Ti", "Ti", "O", "O", "O", "O", "O", "O", "Fe", "Fe", "Fe", "Fe", "Fe", "Fe", "Fe", "Fe", "Fe", "Fe", "Fe", "Fe", "Fe", "Fe", "Fe", "Fe", "Fe", "Fe", "Fe", "Fe", "Fe", "Fe", "Fe", "Fe", "Fe", "Fe", "Fe", "Fe", "Fe", "Fe", "Fe", "Fe"], "positions_angstrom": [[-3.976, 3.989, 5.522], [0.006, 0.007, 5.522], [0.006, 3.989, 5.522], [-1.995, 5.97, 5.5], [1.987, 1.987, 5.5], [-1.995, 1.987, 5.5], [-1.978, 5.988, 7.386], [2.004, 2.006, 7.386], [-1.978, 2.006, 7.386], [-3.99, 5.969, 7.413], [-0.008, 1.987, 7.413], [-0.008, 5.969, 7.413], [-1.995, 3.974, 7.413], [-5.978, 3.974, 7.413], [1.987, 3.974, 7.413], [-3.982, 3.982, 9.457], [0.0, 0.0, 9.457], [-0.0, 3.982, 9.457], [-1.991, 5.974, 9.457], [1.991, 1.991, 9.457], [-1.991, 1.991, 9.457], [-2.046, 5.913, 11.412], [1.932, 1.934, 11.404], [-2.039, 1.946, 11.387], [-3.933, 5.988, 11.464], [0.037, 2.02, 11.457], [-3.932, 2.021, 11.465], [-1.962, 4.024, 11.46], [-5.948, 4.021, 11.46], [2.01, 4.039, 11.461], [-3.99, 3.947, 13.474], [-3.977, 7.944, 13.404], [-0.002, 4.03, 13.46], [-1.969, 5.946, 13.514], [1.994, 2.008, 13.434], [-1.976, 2.043, 13.517], [-2.082, 5.967, 15.535], [-5.986, 5.979, 15.378], [-1.873, 1.996, 15.45], [-4.038, 5.859, 15.441], [0.072, 2.25, 15.497], [-3.997, 2.019, 15.712], [-2.026, 3.948, 15.628], [-6.163, 3.998, 15.453], [2.204, 4.04, 15.425], [-5.411, 8.141, 17.305], [-2.532, 8.111, 17.351], [-3.533, 10.467, 17.409], [0.195, 5.005, 17.425], [-0.274, 7.269, 17.345], [-4.419, 5.955, 17.322], [2.118, 7.393, 17.52], [-2.175, 5.746, 17.907], [-6.601, 7.936, 19.194], [-4.075, 7.396, 19.153], [-4.791, 9.794, 19.16], [-0.993, 4.412, 19.344], [-1.509, 7.201, 19.292], [-2.085, 9.542, 19.154], [0.788, 6.394, 19.198], [0.265, 8.778, 19.212], [-5.095, 8.438, 21.038], [-2.606, 7.94, 21.038], [-3.104, 10.429, 21.038], [0.38, 4.953, 21.038], [-0.117, 7.442, 21.038], [-4.598, 5.949, 21.038], [2.372, 6.945, 21.038], [-2.108, 5.451, 21.038], [-6.091, 7.442, 23.057], [-3.602, 6.945, 23.057], [-4.1, 9.434, 23.057], [-0.615, 3.958, 23.057], [-1.113, 6.447, 23.057], [-1.611, 8.936, 23.057], [1.376, 5.949, 23.057], [0.878, 8.438, 23.057]]}, "structure_relaxed_by_DFT": {"cell_angstrom": [[3.982, 3.982, 0.0], [-7.965, 3.982, 0.0], [0.0, 0.0, 28.557]], "elements": ["Ba", "Ba", "Ba", "O", "O", "O", "Ti", "Ti", "Ti", "O", "O", "O", "O", "O", "O", "Ba", "Ba", "Ba", "O", "O", "O", "Ti", "Ti", "Ti", "O", "O", "O", "O", "O", "O", "Ba", "Ba", "Ba", "O", "O", "O", "Ti", "Ti", "Ti", "O", "O", "O", "O", "O", "O", "Fe", "Fe", "Fe", "Fe", "Fe", "Fe", "Fe", "Fe", "Fe", "Fe", "Fe", "Fe", "Fe", "Fe", "Fe", "Fe", "Fe", "Fe", "Fe", "Fe", "Fe", "Fe", "Fe", "Fe", "Fe", "Fe", "Fe", "Fe", "Fe", "Fe", "Fe", "Fe"], "positions_angstrom": [[-3.976, 3.989, 5.522], [0.006, 0.007, 5.522], [0.006, 3.989, 5.522], [-1.995, 5.97, 5.5], [1.987, 1.987, 5.5], [-1.995, 1.987, 5.5], [-1.978, 5.988, 7.386], [2.004, 2.006, 7.386], [-1.978, 2.006, 7.386], [-3.99, 5.969, 7.413], [-0.008, 1.987, 7.413], [-0.008, 5.969, 7.413], [-1.995, 3.974, 7.413], [-5.978, 3.974, 7.413], [1.987, 3.974, 7.413], [-3.982, 3.982, 9.457], [0.0, 0.0, 9.457], [0.0, 3.982, 9.457], [-1.991, 5.974, 9.457], [1.991, 1.991, 9.457], [-1.991, 1.991, 9.457], [-2.023, 5.936, 11.45], [1.96, 1.96, 11.375], [-2.015, 1.955, 11.368], [-3.967, 5.975, 11.464], [0.021, 1.995, 11.445], [-3.95, 1.992, 11.463], [-1.982, 3.988, 11.461], [-5.964, 4.004, 11.462], [2.003, 3.997, 11.445], [-3.993, 3.957, 13.453], [-3.955, 7.919, 13.442], [-0.024, 3.994, 13.441], [-1.986, 5.959, 13.465], [1.976, 2.011, 13.444], [-1.953, 1.968, 13.443], [-2.017, 5.915, 15.599], [-5.97, 5.949, 15.327], [-1.985, 1.976, 15.312], [-4.037, 5.914, 15.531], [0.06, 2.106, 15.59], [-3.932, 1.95, 15.563], [-2.009, 3.902, 15.531], [-6.008, 3.995, 15.545], [2.123, 4.029, 15.567], [-5.082, 8.715, 17.486], [-2.52, 8.181, 17.478], [-3.098, 10.711, 17.518], [0.339, 5.307, 17.478], [-0.049, 7.758, 17.489], [-4.403, 6.262, 17.507], [2.414, 7.399, 17.52], [-2.028, 5.811, 17.93], [-5.998, 7.729, 19.538], [-3.517, 7.253, 19.602], [-4.027, 9.723, 19.538], [-0.517, 4.254, 19.594], [-0.969, 6.786, 19.656], [-1.538, 9.246, 19.538], [1.479, 6.229, 19.537], [0.924, 8.69, 19.636], [-4.981, 8.714, 21.593], [-2.492, 8.216, 21.593], [-2.989, 10.705, 21.593], [0.495, 5.229, 21.593], [-0.003, 7.718, 21.593], [-4.483, 6.224, 21.593], [2.486, 7.22, 21.593], [-1.994, 5.727, 21.593], [-5.976, 7.718, 23.612], [-3.487, 7.22, 23.612], [-3.985, 9.709, 23.612], [-0.5, 4.233, 23.612], [-0.998, 6.722, 23.612], [-1.496, 9.211, 23.612], [1.491, 6.224, 23.612], [0.993, 8.714, 23.612]]}, "run_times": ["search of a film's placings with PET-MAD (77 atoms): 118 s on 16 vCPUs (AMD EPYC).", "r²SCAN+rVV10 relaxation of a slab, 6 runs (32 to 77 atoms): 52 to 2,300 s each on 16 vCPUs (AMD EPYC).", "r²SCAN+rVV10 levels of a slab (77 atoms): 160 s on 16 vCPUs (AMD EPYC)."]}